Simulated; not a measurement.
{"formula": "Rb2In2Sb3", "space_group": "P2_1/c", "property": "orbital make-up of the electronic states", "method": {"name": "r²SCAN+rVV10, with Löwdin's projections of the states", "program": "our DFT code", "known_error": "In our tests on 61 crystals, our DFT code and VASP agreed within 0.05 eV on a centre and 1 point on a share nine times in ten, but another choice of orbitals often changes a share by 10 to 60% of itself, and typically moves a centre by 0.1 eV, or by 0.3 for an early metal's d and 0.7 for a metal's p."}, "notes": ["Our DFT code projects the states on free atoms' orbitals, made orthogonal by Löwdin's method, and our own script averages over energy, so counts and shares are approximate.", "A shell's centre is the mean energy of the middle 80% of its filled states, over all its element's atoms, and its marks are the means around their 10% and 90% points. Its count includes its share of the bonds, so a formally empty shell has one too.", "Energies are from the valence-band top, and states are counted down to −17 eV. A shell may have gaps between its marks, so its centre is a mean and needn't be a level. Weight in a distant band can pull a mark far out, and the centre too.", "The shares of the highest filled and the lowest empty state are means over any states that are degenerate with them. Those within 0.3 eV can differ, since a flatter band nearby can outweigh that state.", "The rest of the states lies in shells that aren't named, such as most elements' outer s, or in no orbital, as between the atoms. Most metals' empty p shells aren't projected on, so their neighbours' counts and shares take in part of that weight.", "These states are calculated without spin–orbit coupling, which would split In 5p, Rb 4p and Sb 5p.", "The remaining notes are on the crystal's structure and ground state.", "Without spin–orbit coupling, a narrow gap in r²SCAN+rVV10 of a compound of Sb, Te, Hg or Tl can be too wide as well as too narrow."], "values": {"filled_shells": {"Rb 4p": {"electrons_per_atom": 6.0, "centre_eV": -11.95, "lower_mark_eV": -12.2, "upper_mark_eV": -11.8}, "In 5s": {"electrons_per_atom": 1.2, "centre_eV": -5.41, "lower_mark_eV": -9.5, "upper_mark_eV": -3.2}, "In 5p": {"electrons_per_atom": 1.9, "centre_eV": null, "lower_mark_eV": null, "upper_mark_eV": -0.8}, "Sb 5s": {"electrons_per_atom": 1.6, "centre_eV": -8.55, "lower_mark_eV": -10.1, "upper_mark_eV": -4.7}, "Sb 5p": {"electrons_per_atom": 3.8, "centre_eV": -1.76, "lower_mark_eV": -4.8, "upper_mark_eV": -0.5}}, "shares_within_0.3_eV_of_the_valence_band_top_percent": {"Sb 5p": 83, "In 5p": 13, "Sb 5s": 1, "the rest": 3}, "shares_within_0.3_eV_of_the_conduction_band_bottom_percent": {"Sb 5p": 50, "In 5s": 14, "In 5p": 9, "Sb 5s": 8, "the rest": 19}, "shares_of_the_highest_filled_state_percent": {"Sb 5p": 83, "In 5p": 14, "Sb 5s": 1, "the rest": 2}, "shares_of_the_lowest_empty_state_percent": {"Sb 5p": 55, "Sb 5s": 12, "In 5p": 11, "In 5s": 4, "the rest": 18}}, "structure": {"cell": {"a": 15.621, "b": 7.576, "c": 17.319, "beta": 90.65}, "sites": [["Rb", "4e", 0.0566, 0.0526, 0.1007], ["Rb", "4e", 0.1536, 0.5427, 0.0218], ["Rb", "4e", 0.3586, 0.0272, 0.008], ["Rb", "4e", 0.4237, 0.533, 0.1106], ["In", "4e", 0.0933, 0.7377, 0.2599], ["In", "4e", 0.1842, 0.2209, 0.3315], ["In", "4e", 0.3186, 0.7357, 0.3236], ["In", "4e", 0.4071, 0.2123, 0.2706], ["Sb", "4e", 0.0228, 0.0386, 0.3382], ["Sb", "4e", 0.1707, 0.5653, 0.3917], ["Sb", "4e", 0.2481, 0.6658, 0.6749], ["Sb", "4e", 0.2517, 0.2129, 0.1789], ["Sb", "4e", 0.3366, 0.0551, 0.4062], ["Sb", "4e", 0.4749, 0.5374, 0.3288]], "relaxed_in": "r²SCAN+rVV10", "starting_structure": "a measured one from the Crystallography Open Database"}, "ground_state": {"method": "r²SCAN+rVV10", "program": "our DFT code", "energy_above_hull_meV_per_atom": 0, "magnetic_order": "none"}, "notes_on_the_results": {"notes": ["Part of In 5p lies far down, among the s bands, which pull its lower mark down to −9.1 eV, and can pull its centre too, which comes out at −3.38 eV, so neither is given as a value.", "The highest energy at which Rb 4p holds most of the states is −11.74 eV, and the next band begins 1.30 eV above that."]}, "run_times": {"this_property": ["Our DFT code, r²SCAN+rVV10 single point with density of states (56 atoms, 36 k-points, 128-point k-mesh for the density of states): 27 min on 16 vCPUs (Intel Xeon)."]}}